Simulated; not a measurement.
{"formula": "Cr3N2", "space_group": "R-3c", "property": "magnetic ground state among collinear orders", "method": {"name": "r²SCAN", "program": "dft", "known_error": "On metals of V to Ni other than oxides and halides in our tests, it told rightly whether a magnet has a net moment or is an antiferromagnet in 82 of 96, made strong magnets' net moments 14% too large on average, and gave moments to 13 of 22 that have no magnetic order. Its competing phases and elements may have used one too. Put on one zero, their energies agreed within 0.13 meV per atom in nine of ten, but about one magnetic run in fifty ended in another state."}, "notes": ["The moments are spins alone, and a site's is that within a sphere whose radius is about 0.4 of its atom's shortest bond.", "The polarisation is averaged over about 0.1 eV.", "Moments that are too large can reverse the polarisation's sign, as they do in iron.", "In our tests r²SCAN made most magnetic metals' net moments too large, a few by over half. A weak moment can be several times too large, and even a large one may not be real.", "r²SCAN puts the magnetic metals Cr, Fe and Co too low in energy beside many of their compounds, so this crystal's energy above the hull may be too high."], "caution": "Some of these results are doubtful; see the notes after them.", "values": {"magnetic_order": "ferrimagnetic", "kind_of_order_is_decided_in_this_method": false, "net_moment_μB_per_formula_unit": 2.12, "magnetisation_T": 0.5, "site_moments_μB": {"Cr": [2.0, -2.08], "N": -0.08}, "spin_polarisation_at_fermi_level_percent": 66, "list_of_orders": [{"order": "the ground state's order (spins opposed in 2/3 of the Cr–Cr pairs at 2.73 Å, 2/3 at 2.85 Å, none at 2.87 Å, 2/3 at 2.91 Å, 2/3 at 4.02 Å and 2/3 at 4.80 Å)", "energy_meV_per_magnetic_atom": -208}, {"order": "spins opposed in 2/3 of the Cr–Cr pairs at 2.73 Å, 2/3 at 2.85 Å, 2/3 at 2.87 Å, 2/3 at 2.91 Å, none at 4.02 Å and none at 4.80 Å", "energy_meV_per_magnetic_atom": -205}, {"order": "spins opposed in 2/3 of the Cr–Cr pairs at 2.73 Å, 2/3 at 2.85 Å, half at 2.87 Å, half at 2.91 Å, half at 4.02 Å and 1/3 at 4.80 Å", "energy_meV_per_magnetic_atom": -165}, {"order": "spins opposed in 2/3 of the Cr–Cr pairs at 2.73 Å, 2/3 at 2.85 Å, half at 2.87 Å, half at 2.91 Å, half at 4.02 Å and all at 4.80 Å", "energy_meV_per_magnetic_atom": -149}, {"order": "parallel spins", "energy_meV_per_magnetic_atom": 0}, {"order": "spins opposed in none of the Cr–Cr pairs at 2.73 Å, none at 2.85 Å, all at 2.87 Å, all at 2.91 Å, all at 4.02 Å and none at 4.80 Å", "energy_meV_per_magnetic_atom": 144}]}, "structure": {"cell": {"a": 4.866, "c": 14.393}, "sites": [["Cr", "18e", 0.3239, 0, 0.25], ["N", "12c", 0, 0, 0.1588]], "relaxed_in": "r²SCAN", "starting_structure": "a calculated one from the Alexandria database"}, "ground_state": {"method": "r²SCAN", "program": "dft", "energy_above_hull_meV_per_atom": 233}, "notes_on_the_results": {"notes": ["By their coarse meshes of k-points, the list's energies can be several meV off.", "Another structure of this formula, one from the Materials Project in space group I4/mmm, lies 149 meV per atom below the crystal.", "The magnetic order is undecided, since the lowest states are too close to rank with confidence. One of them has opposed spins and no net moment, and the values are for another. Spins are opposed in 2/3 of the Cr–Cr pairs at 2.73 Å and in 2/3 at 2.85 Å. The pairs that N bridges at over 140° are Cr–N–Cr at 4.02 Å (174°), 2/3 opposed.", "This is the lowest state found from 31 collinear starts. The list's distances and energies, per Cr, are from rougher runs with fewer k-points, on one structure close to the final one. With the two compared states relaxed and with the full k-points, this state lies 182 meV per Cr below parallel spins. The list leaves out further states, from −146 up.", "By our own fit to the orders' energies, the couplings compete. So a non-collinear order, which this search leaves out, is likely to be lower.", "Parallel spins gain 5.4 meV per Cr when they are relaxed from the opposed order's symmetrised structure and larger moments. The comparison of the orders is with that state.", "In its magnetic order, a distortion strains the crystal by up to 1.7% and shifts atoms by up to 0.04 Å, which is averaged out in the structure that is given. Before that averaging, 2/3 of Cr has 4 N at 1.96 to 2.06 Å and 1/3 has 4 N (2 at 1.99 and 2 at 2.06 Å)."]}}